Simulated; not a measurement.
{"material": "amorphous Y₀.₈Al₀.₂O₁.₅ on GaAs", "family": "amorphous insulators on silicon, germanium and other cubic channels", "design": {"channel": "GaAs", "host": "Y", "guest": "Al", "share": 0.2, "nitrogen": 0}, "what": "one cell of amorphous Y₀.₈Al₀.₂O₁.₅", "formula": "Al8Y32O60", "method": "Quenched from the melt with the learned potential PET-MAD, which also gave the vibrations, and relaxed with its cell in r²SCAN (our DFT code). The gap with vibrations is from one snapshot, so its difference from the gap at rest is noisy. A gap is at Γ. It passes over one filled level for every 20 anions, and up to as many empty ones that are spread over fewer than ten atoms. The optical permittivity is from r²SCAN in VASP.", "check_against_measurements": {"summary": "This method failed its check, against internal photoemission from one group on 12 channels and photoemission from seven groups on silicon. Between channels, a change in the insulator's conduction edge over the channel's valence edge was 0.68 eV off (root mean square), where 0.5 was allowed and predicting no change gives 0.70. A change of insulator was 0.69 eV off for electrons, against 0.64, and 0.87 for holes, against 0.92. Without silica, both were about twice as far off as predicting no change. Against internal photoemission, the conduction edges of insulators other than silica lay 0.5 eV too low on silicon, on average, and 0.5 eV too high on germanium. Barriers for holes were 0.7 eV too high on average, and Al₂O₃'s and HfO₂'s on silicon 0.9 to 2.3 eV too high. Nine of the alloy channels weren't compared, SiGe among them. The channel's gap, which the barrier for electrons subtracts, is unchecked, as are the density, the permittivity and the bonds.", "properties": {}}, "caveats": ["By our own rule, a cell is partly crystallised if its cations' strongest Bragg peak is over half a perfect crystal's. Glassy ones have 0.15 to 0.4 of it, and some lie between.", "The hybrid's gaps of these glasses can miss those of real films by about 2 eV either way. Silica's is 9.9 eV against a measured 8.9 (Afanas'ev and Stesmans, 2000)."], "quench_ps": 13.8, "partly_crystallised": false, "density_g_cm3": 4.629, "optical_permittivity_zz": 3.593, "gap_ev": {"r2scan": 4.127, "hse06": 5.117, "dielectric_dependent_pbe0": 6.109, "dielectric_dependent_pbe0_with_vibrations": 6.064}, "cations": {"Al": {"anions_around": 4.0, "median_bond_angstrom": 1.76}, "Y": {"anions_around": 6.312, "median_bond_angstrom": 2.29}}, "largest_force_left_ev_angstrom": 0.027, "structure_from_learned_potential": {"lattice_angstrom": [[11.407, 0.0, 0.0], [0.0, 11.407, 0.0], [0.0, 0.0, 11.407]], "sites_fractional": [["O", 0.0097, 0.6601, 0.9892], ["Y", 0.4763, 0.4828, 0.5754], ["O", 0.1444, 0.6335, 0.7128], ["O", 0.1705, 0.8571, 0.924], ["Y", 0.8015, 0.7656, 0.5905], ["Y", 0.3648, 0.2765, 0.3264], ["O", 0.4901, 0.9415, 0.5919], ["Y", 0.0016, 0.5586, 0.5994], ["O", 0.5872, 0.1596, 0.7082], ["O", 0.6067, 0.289, 0.9209], ["Y", 0.2152, 0.0163, 0.8154], ["O", 0.567, 0.412, 0.1249], ["Y", 0.4301, 0.2372, 0.7972], ["O", 0.4887, 0.6418, 0.0462], ["O", 0.9692, 0.0206, 0.4096], ["Al", 0.5505, 0.7077, 0.779], ["Y", 0.9284, 0.0348, 0.6066], ["Y", 0.3106, 0.9663, 0.2426], ["O", 0.0782, 0.51, 0.1746], ["Y", 0.6222, 0.214, 0.5293], ["O", 0.4445, 0.6558, 0.4795], ["O", 0.7483, 0.0476, 0.8708], ["Y", 0.9454, 0.3636, 0.0959], ["Al", 0.3029, 0.1801, 0.0168], ["O", 0.907, 0.846, 0.8946], ["O", 0.9873, 0.8456, 0.5877], ["O", 0.6812, 0.5447, 0.2738], ["O", 0.5386, 0.8323, 0.8771], ["O", 0.6497, 0.4012, 0.5262], ["Y", 0.5416, 0.2219, 0.0903], ["Y", 0.6111, 0.963, 0.7393], ["O", 0.4707, 0.9823, 0.3594], ["Al", 0.1128, 0.5527, 0.0283], ["O", 0.8524, 0.6224, 0.4589], ["O", 0.0803, 0.4209, 0.957], ["O", 0.3864, 0.3061, 0.9872], ["O", 0.2565, 0.1147, 0.3907], ["O", 0.7025, 0.0892, 0.4011], ["O", 0.7457, 0.8448, 0.4056], ["Y", 0.7771, 0.7114, 0.2717], ["Y", 0.7864, 0.4482, 0.4079], ["Y", 0.8207, 0.6564, 0.9255], ["Al", 0.0628, 0.0932, 0.0983], ["O", 0.2503, 0.5944, 0.9745], ["O", 0.7934, 0.4942, 0.0391], ["O", 0.37, 0.086, 0.9116], ["Y", 0.1751, 0.5081, 0.3364], ["O", 0.3993, 0.6655, 0.7654], ["Y", 0.3238, 0.9974, 0.5358], ["Y", 0.0524, 0.7874, 0.773], ["O", 0.7629, 0.7632, 0.0841], ["O", 0.2248, 0.8803, 0.6732], ["O", 0.2355, 0.3171, 0.7771], ["O", 0.2499, 0.8577, 0.4116], ["O", 0.9435, 0.8194, 0.2538], ["O", 0.0578, 0.1933, 0.5717], ["O", 0.1212, 0.6478, 0.4603], ["Y", 0.539, 0.4783, 0.9384], ["Al", 0.7119, 0.446, 0.1584], ["O", 0.1538, 0.1504, 0.9842], ["O", 0.1287, 0.9771, 0.1768], ["O", 0.9383, 0.0172, 0.0479], ["Al", 0.5816, 0.0727, 0.3053], ["O", 0.1862, 0.3344, 0.3977], ["O", 0.0244, 0.2086, 0.19], ["Y", 0.0583, 0.2761, 0.8451], ["O", 0.6461, 0.6051, 0.8447], ["Al", 0.9466, 0.2995, 0.5916], ["Y", 0.2771, 0.7026, 0.5788], ["O", 0.6381, 0.0252, 0.1689], ["Y", 0.7491, 0.2268, 0.8199], ["O", 0.4283, 0.2928, 0.5171], ["O", 0.3536, 0.47, 0.2881], ["O", 0.5788, 0.758, 0.2608], ["Y", 0.4927, 0.586, 0.2263], ["O", 0.6189, 0.7528, 0.6481], ["O", 0.3019, 0.1254, 0.6744], ["Y", 0.2669, 0.5053, 0.7967], ["O", 0.5439, 0.221, 0.2918], ["Y", 0.823, 0.9876, 0.293], ["O", 0.2817, 0.4883, 0.5915], ["O", 0.3536, 0.1507, 0.1595], ["O", 0.9555, 0.3937, 0.4725], ["O", 0.806, 0.3527, 0.2345], ["O", 0.7705, 0.948, 0.6445], ["Y", 0.0797, 0.1775, 0.37], ["Y", 0.5836, 0.8432, 0.0833], ["Y", 0.3456, 0.7584, 0.9518], ["Y", 0.0603, 0.8316, 0.4089], ["O", 0.3894, 0.8643, 0.1048], ["Al", 0.8907, 0.9996, 0.8996], ["O", 0.8969, 0.661, 0.7272], ["O", 0.0052, 0.0496, 0.7951], ["O", 0.8201, 0.2178, 0.6234], ["O", 0.8954, 0.2564, 0.941], ["Y", 0.0154, 0.8352, 0.0688], ["Y", 0.2399, 0.2917, 0.5855], ["O", 0.4561, 0.4296, 0.7648], ["Y", 0.5496, 0.82, 0.4525], ["O", 0.9903, 0.3917, 0.7043]]}, "structure_after_r2scan": {"lattice_angstrom": [[11.379, -0.347, 0.253], [-0.347, 11.515, 0.111], [0.253, 0.111, 11.024]], "sites_fractional": [["O", 0.0058, 0.6667, 0.9864], ["Y", 0.5015, 0.4999, 0.5715], ["O", 0.1469, 0.619, 0.7265], ["O", 0.1741, 0.8683, 0.9352], ["Y", 0.8009, 0.7444, 0.6038], ["Y", 0.3845, 0.3009, 0.3068], ["O", 0.4836, 0.9106, 0.6097], ["Y", 0.0042, 0.5447, 0.6215], ["O", 0.5929, 0.1677, 0.6894], ["O", 0.6041, 0.2905, 0.9095], ["Y", 0.2175, 0.0304, 0.8184], ["O", 0.5446, 0.3882, 0.1444], ["Y", 0.4431, 0.2527, 0.7786], ["O", 0.4892, 0.6481, 0.0566], ["O", 0.9728, 0.0063, 0.4217], ["Al", 0.5484, 0.7032, 0.7744], ["Y", 0.9176, 0.0235, 0.6161], ["Y", 0.3112, 0.9741, 0.2414], ["O", 0.0474, 0.508, 0.1801], ["Y", 0.6296, 0.2209, 0.4984], ["O", 0.4439, 0.6635, 0.4532], ["O", 0.7651, 0.0613, 0.8415], ["Y", 0.9235, 0.3589, 0.1042], ["Al", 0.299, 0.2166, 0.0095], ["O", 0.912, 0.858, 0.8847], ["O", 0.9823, 0.8418, 0.6065], ["O", 0.6628, 0.5424, 0.2988], ["O", 0.544, 0.8329, 0.867], ["O", 0.6747, 0.4023, 0.5432], ["Y", 0.5457, 0.1985, 0.0796], ["Y", 0.6069, 0.98, 0.7401], ["O", 0.4682, 0.9647, 0.3629], ["Al", 0.0965, 0.5557, 0.0299], ["O", 0.8783, 0.6277, 0.4655], ["O", 0.0683, 0.4258, 0.9532], ["O", 0.3635, 0.3517, 0.9611], ["O", 0.2847, 0.119, 0.3967], ["O", 0.7006, 0.0602, 0.3893], ["O", 0.7673, 0.8285, 0.4103], ["Y", 0.7792, 0.7069, 0.2649], ["Y", 0.8064, 0.459, 0.4154], ["Y", 0.815, 0.6543, 0.9322], ["Al", 0.0545, 0.1076, 0.1028], ["O", 0.2403, 0.6004, 0.9859], ["O", 0.7671, 0.4968, 0.0564], ["O", 0.3766, 0.1183, 0.9152], ["Y", 0.153, 0.4922, 0.3399], ["O", 0.3943, 0.6668, 0.7722], ["Y", 0.3317, 0.9852, 0.535], ["Y", 0.0627, 0.7798, 0.7797], ["O", 0.7746, 0.7763, 0.0811], ["O", 0.2213, 0.8824, 0.6836], ["O", 0.2257, 0.3111, 0.7641], ["O", 0.2331, 0.8671, 0.4039], ["O", 0.954, 0.8125, 0.252], ["O", 0.0638, 0.1902, 0.5643], ["O", 0.1286, 0.6366, 0.4711], ["Y", 0.5353, 0.4774, 0.955], ["Al", 0.6845, 0.4386, 0.1841], ["O", 0.1513, 0.1679, 0.9859], ["O", 0.1277, 0.0126, 0.1945], ["O", 0.9332, 0.0195, 0.0558], ["Al", 0.5814, 0.0556, 0.2962], ["O", 0.1971, 0.3201, 0.3825], ["O", 0.0032, 0.2109, 0.2018], ["Y", 0.0488, 0.2739, 0.8439], ["O", 0.6433, 0.6174, 0.8547], ["Al", 0.9514, 0.2867, 0.5722], ["Y", 0.2854, 0.686, 0.5801], ["O", 0.6147, 0.0293, 0.1411], ["Y", 0.7577, 0.2482, 0.7958], ["O", 0.4483, 0.3154, 0.5045], ["O", 0.3353, 0.4857, 0.2794], ["O", 0.5975, 0.7722, 0.2605], ["Y", 0.4782, 0.6112, 0.2522], ["O", 0.609, 0.6913, 0.6236], ["O", 0.3204, 0.1256, 0.6669], ["Y", 0.2765, 0.4929, 0.8124], ["O", 0.5486, 0.2014, 0.2975], ["Y", 0.8429, 0.9793, 0.2956], ["O", 0.2996, 0.4896, 0.5946], ["O", 0.3549, 0.1779, 0.1498], ["O", 0.9798, 0.404, 0.4688], ["O", 0.7831, 0.3507, 0.2537], ["O", 0.7494, 0.9209, 0.6375], ["Y", 0.1036, 0.1502, 0.3615], ["Y", 0.5867, 0.8388, 0.075], ["Y", 0.3419, 0.7597, 0.9535], ["Y", 0.05, 0.809, 0.4216], ["O", 0.3912, 0.8645, 0.1076], ["Al", 0.8931, 0.009, 0.9], ["O", 0.8968, 0.6459, 0.741], ["O", 0.014, 0.0688, 0.7992], ["O", 0.8206, 0.1993, 0.5838], ["O", 0.8786, 0.2547, 0.9486], ["Y", 0.0114, 0.841, 0.0634], ["Y", 0.2558, 0.2847, 0.5706], ["O", 0.472, 0.4444, 0.761], ["Y", 0.5704, 0.8238, 0.4595], ["O", 0.9432, 0.3634, 0.7088]]}, "run_times": ["r²SCAN and HSE06 on the channel's crystal in our DFT code (8 atoms): 46 s on 16 vCPUs (Intel Xeon).", "melt, quench and vibrations of the glass with PET-MAD, 6 runs (100 atoms): 1,628 to 1,835 s each on 4 vCPUs (AMD EPYC, Intel Xeon).", "r²SCAN relaxation of the glass in our DFT code, 6 runs (100 atoms): 88 to 340 s each on 16 vCPUs (AMD EPYC, Intel Xeon).", "levels of the glass in our DFT code, once with HSE06 and twice with dielectric-dependent PBE0, 6 runs (100 atoms): 212 to 380 s each on 16 vCPUs (AMD EPYC, Intel Xeon).", "melt and quench of the insulator on the channel with PET-MAD, 10 runs (225 atoms): 539 to 1,290 s each on 16 vCPUs (AMD EPYC, Intel Xeon).", "r²SCAN relaxation of the stack in our DFT code, 10 runs (225 atoms): 206 to 502 s each on 16 vCPUs (AMD EPYC, Intel Xeon)."]}